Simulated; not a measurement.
{"material": "Pd(001) on YAlO₃(100) (orthorhombic perovskite structure)", "family": "metal films on oxides and halides", "design": {"metal": "Pd(001)", "substrate": "YAlO3(100)"}, "interface": "Pd(001) on YAlO₃(100) (orthorhombic perovskite structure)", "metal_structure": "fcc", "model": "A clean film on a clean face, at 0 K. It is strained to a common cell with at least six of its atoms to a layer, and never to a smaller one or a multiple of that, even where the two lattices match, so it usually meets the face at many different sites. The work of adhesion is the work to part them, or twice the metal's surface energy if that is less. The contact angle follows from it by the Young–Dupré equation.", "method": "r²SCAN+rVV10 with PAW at 450 eV, in the DFT code. The learned potential PET-MAD searched for the face's reconstruction and the film's placing, and DFT relaxed the lowest that it found, with the ceramic's lower half held and the film's outer layers rigid. There is no dipole correction. Each material's crystal and surface energy, and an insulator's band edges, were calculated once beforehand, and aren't among this design's timed runs.", "check_against_measurements": {"summary": "The work of adhesion was compared with published wetting, mostly read at second hand (Harding 1970, Ogino 1973, Li 1992, Gladkikh 2015, and others). Nearly all is of liquid drops, whose works were divided by 0.78, the median ratio of the liquids' measured tensions to the calculated surface energies. On 46 pairs, changes were 0.73 J/m² off, against 0.84 for predicting none, but changes of substrate alone were no better than predicting none, and Fe, Co and Ni on silica came out about 1 J/m² too low. So the least change is supported only for a change of metal. A single contact angle, fitted to all pairs, does better, at 0.60. Pairs that reacted in the laboratory were left out, though some are allowed here, such as Ti on MgO. The angle was not scored, and the height and the barrier are unchecked. Three pairs that were found later, on Y₂O₃ and BaTiO₃, were missed by 0.4 to 0.6 J/m², and leave those figures nearly as they are. Only 16 of the listed crystals were compared, so the rest are unchecked, as are films of Sb, Bi and compounds.", "properties": {"work of adhesion": {"bar": "missed, with an error in a change of 0.73 J/m² where at most 0.45 was allowed, and 73% of signs right where 80% were needed", "least_change_taken_as_resolved": "0.8 J/m²"}}, "failed": {"a work of adhesion's change between two substrates": "an error in a change of 0.68 J/m², against a bar of 0.45 and 0.60 for predicting no change"}}, "known_limit": "The work to part is the strained film's, while the metal's surface energy is the unstrained one. The contact angle, the cap on the work of adhesion and any interface energy therefore mix the two, and may be biased where the strain changes the film's area by over 5%, as it does in this cell. The size of that bias wasn't calculated.", "work_of_adhesion_J_per_m2": 1.44, "work_to_part_J_per_m2": 1.44, "work_to_part_before_sides_relax_J_per_m2": 1.65, "work_to_part_by_PET_MAD_J_per_m2": 0.97, "given_back_as_sides_relax_J_per_m2": {"film": 0.04, "ceramic": 0.17}, "contact_angle_degrees": 108, "metal_surface_energy_J_per_m2": 2.1, "ceramic_surface_energy_mean_of_both_faces_J_per_m2": 1.93, "first_layer_above_highest_ceramic_atom_angstrom": 1.9, "first_layer_to_nearest_ceramic_atom": {"Pd–O": {"least_angstrom": 2.05, "mean_angstrom": 2.66, "film_atoms": 16, "film_atoms_near_the_least": 6, "near_means_within_angstrom": 0.35}, "Pd–Y": {"least_angstrom": 2.7, "mean_angstrom": 3.28, "film_atoms": 16, "film_atoms_near_the_least": 4, "near_means_within_angstrom": 0.35}, "Pd–Al": {"least_angstrom": 2.97, "mean_angstrom": 3.52, "film_atoms": 16, "film_atoms_near_the_least": 4, "near_means_within_angstrom": 0.35}}, "in_the_top_angstrom_of_a_cell_of_the_bare_face": "4 O, 1 Y and 2 Al", "area_angstrom2": 114.2, "film_principal_strains": [-0.0039, -0.0541], "angle_as_laid_between_film_shortest_in_plane_bond_and_face_shortest_repeat_degrees": 43.5, "k_mesh": [4, 2, 1], "electron_barrier_with_HSE06_edges_eV": 3.9, "ceramic_HSE06_gap_on_its_mesh_eV": 7.38, "barrier_range_over_the_middle_atoms_eV": 0.23, "barrier_definition": "The bulk's HSE06 conduction edge, lined up on the electrostatic potential at the slab's middle atoms, less the slab's r²SCAN+rVV10 Fermi level. The range is the span of those atoms' line-ups. That span is between single sites of a thin, relaxed slab, and isn't the mean's error. In 173 test designs the innermost atoms alone moved the mean by at most about 0.25 eV.", "bulk_HSE06_and_r2SCAN_edges_seconds_on_16_CPUs": 37, "crystals": ["YAlO₃ is indexed in Pnma, with a = 5.310 Å, b = 7.362 Å, c = 5.168 Å, as DFT relaxed it. It started from the Materials Project's entry mp-3792, which PET-MAD relaxed first."], "structure_relaxed_by_PET_MAD": {"cell_angstrom": [[-7.362, 0.0, 0.0], [0.0, -15.505, 0.0], [0.0, 0.0, 28.895]], "elements": ["O", "O", "O", "O", "O", "O", "Y", "Y", "Y", "O", "O", "O", "Al", "Al", "Al", "Al", "Al", "Al", "O", "O", "O", "Y", "Y", "Y", "O", "O", "O", "O", "O", "O", "O", "O", "O", "O", "O", "O", "Y", "Y", "Y", "O", "O", "O", "Al", "Al", "Al", "Al", "Al", "Al", "O", "O", "O", "Y", "Y", "Y", "O", "O", "O", "O", "O", "O", "O", "O", "O", "O", "O", "O", "Y", "Y", "Y", "O", "O", "O", "Al", "Al", "Al", "Al", "Al", "Al", "O", "O", "O", "Y", "Y", "Y", "O", "O", "O", "O", "O", "O", "O", "O", "O", "O", "O", "O", "Y", "Y", "Y", "O", "O", "O", "Al", "Al", "Al", "Al", "Al", "Al", "O", "O", "O", "Y", "Y", "Y", "O", "O", "O", "O", "O", "O", "Pd", "Pd", "Pd", "Pd", "Pd", "Pd", "Pd", "Pd", "Pd", "Pd", "Pd", "Pd", "Pd", "Pd", "Pd", "Pd", "Pd", "Pd", "Pd", "Pd", "Pd", "Pd", "Pd", "Pd", "Pd", "Pd", "Pd", "Pd", "Pd", "Pd", "Pd", "Pd", "Pd", "Pd", "Pd", "Pd", "Pd", "Pd", "Pd", "Pd", "Pd", "Pd", "Pd", "Pd", "Pd", "Pd", "Pd", "Pd", "Pd", "Pd", "Pd", "Pd", "Pd", "Pd", "Pd", "Pd", "Pd", "Pd", "Pd", "Pd", "Pd", "Pd", "Pd", "Pd"], "positions_angstrom": [[-7.246, -8.692, 5.5], [-7.246, -3.524, 5.5], [-7.246, -13.861, 5.5], [-3.8, -8.693, 5.5], [-3.8, -3.524, 5.5], [-3.8, -13.861, 5.5], [-1.842, -7.895, 6.146], [-1.842, -2.726, 6.146], [-1.842, -13.063, 6.146], [-5.522, -5.597, 6.19], [-5.522, -0.428, 6.19], [-5.522, -10.765, 6.19], [-7.26, -10.21, 6.499], [-7.26, -5.041, 6.499], [-7.26, -15.378, 6.499], [-3.785, -10.21, 6.499], [-3.785, -5.041, 6.499], [-3.785, -15.378, 6.499], [-1.841, -10.12, 6.425], [-1.841, -4.952, 6.425], [-1.841, -15.288, 6.425], [-5.522, -7.782, 6.552], [-5.522, -2.613, 6.552], [-5.522, -12.95, 6.552], [-3.39, -6.668, 7.439], [-3.39, -1.499, 7.439], [-3.39, -11.836, 7.439], [-0.292, -6.668, 7.439], [-0.292, -1.499, 7.439], [-0.292, -11.836, 7.439], [-4.002, -9.301, 8.054], [-4.002, -4.132, 8.054], [-4.002, -14.469, 8.054], [-7.042, -9.301, 8.054], [-7.042, -4.132, 8.054], [-7.042, -14.469, 8.054], [-1.841, -5.284, 8.748], [-1.841, -0.115, 8.748], [-1.841, -10.452, 8.748], [-5.522, -7.305, 8.93], [-5.522, -2.137, 8.93], [-5.522, -12.474, 8.93], [-7.33, -7.74, 9.038], [-7.33, -2.571, 9.038], [-7.33, -12.908, 9.038], [-3.714, -7.74, 9.038], [-3.714, -2.571, 9.038], [-3.714, -12.908, 9.038], [-1.841, -8.166, 9.087], [-1.841, -2.997, 9.087], [-1.841, -13.334, 9.087], [-5.522, -10.284, 9.427], [-5.522, -5.116, 9.427], [-5.522, -15.453, 9.427], [-0.323, -6.236, 10.169], [-0.323, -1.067, 10.169], [-0.323, -11.404, 10.169], [-3.358, -6.236, 10.169], [-3.358, -1.067, 10.169], [-3.358, -11.404, 10.169], [-7.05, -8.814, 10.672], [-7.046, -3.644, 10.671], [-7.052, -13.973, 10.697], [-3.996, -8.813, 10.672], [-4.0, -3.644, 10.672], [-3.994, -13.973, 10.698], [-1.843, -7.712, 11.375], [-1.842, -2.531, 11.384], [-1.843, -12.863, 11.4], [-5.523, -5.607, 11.671], [-5.522, -0.404, 11.681], [-5.523, -10.767, 11.672], [-0.015, -10.349, 11.775], [-0.017, -5.172, 11.763], [-0.02, -15.497, 11.791], [-3.67, -10.35, 11.775], [-3.667, -5.173, 11.763], [-3.663, -15.497, 11.792], [-1.843, -9.913, 11.883], [-1.842, -4.737, 11.873], [-1.842, -15.057, 11.923], [-5.524, -7.857, 12.054], [-5.523, -2.658, 12.048], [-5.524, -13.022, 12.113], [-3.358, -6.732, 12.778], [-3.363, -1.552, 12.776], [-3.367, -11.895, 12.812], [-0.328, -6.732, 12.775], [-0.32, -1.554, 12.773], [-0.32, -11.896, 12.809], [-3.984, -9.285, 13.392], [-3.992, -4.132, 13.391], [-3.988, -14.462, 13.479], [-7.066, -9.284, 13.391], [-7.055, -4.132, 13.388], [-7.062, -14.463, 13.479], [-1.847, -5.215, 14.17], [-1.842, -0.001, 14.249], [-1.847, -10.368, 14.184], [-5.524, -7.489, 14.353], [-5.521, -2.299, 14.317], [-5.524, -12.574, 14.38], [-0.082, -7.698, 14.318], [-0.086, -2.536, 14.299], [-0.068, -12.822, 14.406], [-3.608, -7.697, 14.324], [-3.596, -2.533, 14.304], [-3.622, -12.823, 14.411], [-1.845, -8.186, 14.589], [-1.842, -3.061, 14.512], [-1.844, -13.315, 14.609], [-5.527, -10.338, 14.837], [-5.524, -5.237, 14.778], [-5.527, -0.104, 14.867], [-0.182, -6.162, 15.292], [-0.213, -1.086, 15.382], [-0.193, -11.246, 15.376], [-3.508, -6.163, 15.303], [-3.478, -1.082, 15.396], [-3.49, -11.255, 15.394], [-3.812, -2.134, 17.277], [-1.944, -0.17, 17.431], [-3.806, -6.026, 17.345], [-1.962, -4.059, 17.325], [-0.092, -2.128, 17.278], [-5.628, -0.201, 17.559], [-3.787, -9.893, 17.221], [-1.928, -7.986, 17.311], [-0.106, -5.991, 17.342], [-5.628, -4.049, 17.295], [-3.831, -13.813, 17.294], [-1.958, -11.915, 17.386], [-0.098, -9.933, 17.211], [-5.642, -7.987, 17.28], [-0.052, -13.803, 17.278], [-5.61, -11.872, 17.441], [-5.63, -2.172, 19.419], [-3.762, -0.221, 19.449], [-5.622, -6.035, 19.381], [-3.79, -4.08, 19.363], [-1.947, -2.175, 19.4], [-0.14, -0.217, 19.448], [-5.632, -9.901, 19.375], [-3.787, -8.0, 19.347], [-1.945, -6.034, 19.398], [-0.106, -4.082, 19.356], [-5.632, -13.77, 19.44], [-3.776, -11.83, 19.405], [-1.942, -9.901, 19.379], [-0.102, -7.994, 19.348], [-1.95, -13.773, 19.398], [-0.124, -11.837, 19.393], [-3.791, -2.156, 21.45], [-1.95, -0.218, 21.45], [-3.791, -6.033, 21.45], [-1.95, -4.094, 21.45], [-0.11, -2.156, 21.45], [-5.632, -0.218, 21.45], [-3.791, -9.909, 21.45], [-1.95, -7.971, 21.45], [-0.11, -6.033, 21.45], [-5.632, -4.094, 21.45], [-3.791, -13.785, 21.45], [-1.95, -11.847, 21.45], [-0.11, -9.909, 21.45], [-5.632, -7.971, 21.45], [-0.11, -13.785, 21.45], [-5.632, -11.847, 21.45], [-5.632, -2.156, 23.395], [-3.791, -0.218, 23.395], [-5.632, -6.033, 23.395], [-3.791, -4.094, 23.395], [-1.95, -2.156, 23.395], [-0.11, -0.218, 23.395], [-5.632, -9.909, 23.395], [-3.791, -7.971, 23.395], [-1.95, -6.033, 23.395], [-0.11, -4.094, 23.395], [-5.632, -13.785, 23.395], [-3.791, -11.847, 23.395], [-1.95, -9.909, 23.395], [-0.11, -7.971, 23.395], [-1.95, -13.785, 23.395], [-0.11, -11.847, 23.395]]}, "structure_relaxed_by_DFT": {"cell_angstrom": [[-7.362, 0.0, 0.0], [0.0, -15.505, 0.0], [0.0, 0.0, 28.895]], "elements": ["O", "O", "O", "O", "O", "O", "Y", "Y", "Y", "O", "O", "O", "Al", "Al", "Al", "Al", "Al", "Al", "O", "O", "O", "Y", "Y", "Y", "O", "O", "O", "O", "O", "O", "O", "O", "O", "O", "O", "O", "Y", "Y", "Y", "O", "O", "O", "Al", "Al", "Al", "Al", "Al", "Al", "O", "O", "O", "Y", "Y", "Y", "O", "O", "O", "O", "O", "O", "O", "O", "O", "O", "O", "O", "Y", "Y", "Y", "O", "O", "O", "Al", "Al", "Al", "Al", "Al", "Al", "O", "O", "O", "Y", "Y", "Y", "O", "O", "O", "O", "O", "O", "O", "O", "O", "O", "O", "O", "Y", "Y", "Y", "O", "O", "O", "Al", "Al", "Al", "Al", "Al", "Al", "O", "O", "O", "Y", "Y", "Y", "O", "O", "O", "O", "O", "O", "Pd", "Pd", "Pd", "Pd", "Pd", "Pd", "Pd", "Pd", "Pd", "Pd", "Pd", "Pd", "Pd", "Pd", "Pd", "Pd", "Pd", "Pd", "Pd", "Pd", "Pd", "Pd", "Pd", "Pd", "Pd", "Pd", "Pd", "Pd", "Pd", "Pd", "Pd", "Pd", "Pd", "Pd", "Pd", "Pd", "Pd", "Pd", "Pd", "Pd", "Pd", "Pd", "Pd", "Pd", "Pd", "Pd", "Pd", "Pd", "Pd", "Pd", "Pd", "Pd", "Pd", "Pd", "Pd", "Pd", "Pd", "Pd", "Pd", "Pd", "Pd", "Pd", "Pd", "Pd"], "positions_angstrom": [[-7.246, -8.692, 5.5], [-7.246, -3.524, 5.5], [-7.246, -13.861, 5.5], [-3.8, -8.693, 5.5], [-3.8, -3.524, 5.5], [-3.8, -13.861, 5.5], [-1.842, -7.895, 6.146], [-1.842, -2.726, 6.146], [-1.842, -13.063, 6.146], [-5.522, -5.597, 6.19], [-5.522, -0.428, 6.19], [-5.522, -10.765, 6.19], [-7.26, -10.21, 6.499], [-7.26, -5.041, 6.499], [-7.26, -15.378, 6.499], [-3.785, -10.21, 6.499], [-3.785, -5.041, 6.499], [-3.785, -15.378, 6.499], [-1.841, -10.12, 6.425], [-1.841, -4.952, 6.425], [-1.841, -15.288, 6.425], [-5.522, -7.782, 6.552], [-5.522, -2.613, 6.552], [-5.522, -12.95, 6.552], [-3.39, -6.668, 7.439], [-3.39, -1.499, 7.439], [-3.39, -11.836, 7.439], [-0.292, -6.668, 7.439], [-0.292, -1.499, 7.439], [-0.292, -11.836, 7.439], [-4.002, -9.301, 8.054], [-4.002, -4.132, 8.054], [-4.002, -14.469, 8.054], [-7.042, -9.301, 8.054], [-7.042, -4.132, 8.054], [-7.042, -14.469, 8.054], [-1.841, -5.284, 8.748], [-1.841, -0.115, 8.748], [-1.841, -10.452, 8.748], [-5.522, -7.305, 8.93], [-5.522, -2.137, 8.93], [-5.522, -12.474, 8.93], [-7.33, -7.74, 9.038], [-7.33, -2.571, 9.038], [-7.33, -12.908, 9.038], [-3.714, -7.74, 9.038], [-3.714, -2.571, 9.038], [-3.714, -12.908, 9.038], [-1.841, -8.166, 9.087], [-1.841, -2.997, 9.087], [-1.841, -13.334, 9.087], [-5.522, -10.284, 9.427], [-5.522, -5.116, 9.427], [-5.522, -15.453, 9.427], [-0.323, -6.236, 10.169], [-0.323, -1.067, 10.169], [-0.323, -11.404, 10.169], [-3.358, -6.236, 10.169], [-3.358, -1.067, 10.169], [-3.358, -11.404, 10.169], [-7.05, -8.813, 10.663], [-7.046, -3.644, 10.66], [-7.051, -13.97, 10.685], [-3.993, -8.813, 10.664], [-3.997, -3.644, 10.66], [-3.99, -13.97, 10.685], [-1.841, -7.708, 11.366], [-1.839, -2.53, 11.382], [-1.84, -12.859, 11.398], [-5.521, -5.602, 11.666], [-5.52, -0.394, 11.676], [-5.521, -10.758, 11.669], [-0.012, -10.344, 11.766], [-0.015, -5.167, 11.754], [-0.018, -15.489, 11.78], [-3.668, -10.344, 11.766], [-3.666, -5.167, 11.754], [-3.659, -15.488, 11.781], [-1.84, -9.907, 11.867], [-1.84, -4.734, 11.856], [-1.838, -15.047, 11.907], [-5.523, -7.847, 12.039], [-5.519, -2.647, 12.029], [-5.519, -13.013, 12.1], [-3.357, -6.726, 12.755], [-3.357, -1.538, 12.754], [-3.366, -11.884, 12.799], [-0.324, -6.726, 12.754], [-0.317, -1.541, 12.75], [-0.313, -11.887, 12.794], [-3.98, -9.283, 13.378], [-3.993, -4.126, 13.37], [-3.987, -14.452, 13.447], [-7.062, -9.28, 13.375], [-7.046, -4.125, 13.368], [-7.048, -14.453, 13.448], [-1.844, -5.201, 14.154], [-1.834, 0.012, 14.237], [-1.839, -10.37, 14.169], [-5.522, -7.49, 14.334], [-5.515, -2.278, 14.277], [-5.518, -12.561, 14.359], [-0.082, -7.69, 14.287], [-0.08, -2.523, 14.262], [-0.057, -12.818, 14.385], [-3.602, -7.687, 14.287], [-3.593, -2.521, 14.266], [-3.619, -12.822, 14.39], [-1.843, -8.185, 14.572], [-1.838, -3.046, 14.465], [-1.835, -13.296, 14.569], [-5.518, -10.327, 14.807], [-5.523, -5.235, 14.747], [-5.516, -0.08, 14.825], [-0.172, -6.161, 15.256], [-0.195, -1.077, 15.342], [-0.173, -11.239, 15.344], [-3.511, -6.163, 15.264], [-3.476, -1.071, 15.353], [-3.478, -11.254, 15.369], [-3.815, -2.146, 17.214], [-1.947, -0.186, 17.35], [-3.813, -6.056, 17.304], [-1.972, -4.085, 17.302], [-0.097, -2.164, 17.212], [-5.644, -0.218, 17.521], [-3.799, -9.923, 17.2], [-1.928, -8.009, 17.238], [-0.102, -6.008, 17.302], [-5.618, -4.078, 17.309], [-3.844, -13.853, 17.181], [-1.985, -11.977, 17.265], [-0.118, -9.982, 17.174], [-5.659, -8.027, 17.252], [-0.069, -13.828, 17.182], [-5.617, -11.928, 17.37], [-5.631, -2.185, 19.349], [-3.762, -0.231, 19.368], [-5.626, -6.067, 19.324], [-3.784, -4.097, 19.313], [-1.952, -2.182, 19.324], [-0.151, -0.231, 19.368], [-5.639, -9.933, 19.305], [-3.785, -8.029, 19.283], [-1.948, -6.067, 19.329], [-0.117, -4.095, 19.303], [-5.637, -13.786, 19.367], [-3.776, -11.86, 19.321], [-1.946, -9.93, 19.299], [-0.114, -8.026, 19.283], [-1.957, -13.792, 19.312], [-0.14, -11.867, 19.306], [-3.792, -2.175, 21.354], [-1.952, -0.237, 21.354], [-3.792, -6.052, 21.354], [-1.952, -4.113, 21.354], [-0.111, -2.175, 21.354], [-5.633, -0.237, 21.354], [-3.792, -9.928, 21.354], [-1.952, -7.99, 21.354], [-0.111, -6.052, 21.354], [-5.633, -4.113, 21.354], [-3.792, -13.804, 21.354], [-1.952, -11.866, 21.354], [-0.111, -9.928, 21.354], [-5.633, -7.99, 21.354], [-0.111, -13.804, 21.354], [-5.633, -11.866, 21.354], [-5.633, -2.175, 23.3], [-3.792, -0.237, 23.3], [-5.633, -6.052, 23.3], [-3.792, -4.113, 23.3], [-1.952, -2.175, 23.3], [-0.111, -0.237, 23.3], [-5.633, -9.928, 23.3], [-3.792, -7.99, 23.3], [-1.952, -6.052, 23.3], [-0.111, -4.113, 23.3], [-5.633, -13.804, 23.3], [-3.792, -11.866, 23.3], [-1.952, -9.928, 23.3], [-0.111, -7.99, 23.3], [-1.952, -13.804, 23.3], [-0.111, -11.866, 23.3]]}, "run_times": ["search of a film's placings with PET-MAD (184 atoms): 118 s on 16 vCPUs (AMD EPYC).", "r²SCAN+rVV10 relaxation of a slab, 5 runs (64 to 184 atoms): 66 to 1,077 s each on 16 vCPUs (AMD EPYC, Intel Xeon).", "r²SCAN+rVV10 levels of a slab (184 atoms): 228 s on 16 vCPUs (AMD EPYC)."]}